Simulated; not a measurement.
{"material": "amorphous As₃₀Ge₂₉Se₄₁", "nominal_atomic_percent": {"As": 30.0, "Ge": 29.0, "Se": 41.0}, "how_its_cells_were_made": "A learned potential (a NEP) cooled 6 melts of about 100 atoms (starting temperature 1200 K) at 0.7 K/ps, under 0.3 GPa, and another, PET-MAD, annealed them. VASP, in r²SCAN+rVV10 without spin, then relaxed each glass's atoms and volume at 0 K. The melts were cooled under a load, which was chosen to bring six trial glasses near their measured densities. So fast a quench leaves more disorder than a real glass has, and the composition may really crystallise or unmix.", "cell": "Number 5 of 5. One cell's values scatter about the glass's.", "atoms_in_the_cell": {"As": 30, "Ge": 29, "Se": 41}, "structure": {"method": "A learned potential's quench, last relaxed in r²SCAN+rVV10 by our DFT code.", "cubic_cell_side_angstrom": 13.921, "positions_angstrom": {"As": [[8.82, 2.52, 12.39], [12.66, 3.8, 12.3], [13.9, 6.73, 2.51], [13.79, 12.56, 9.2], [1.11, 0.41, 12.06], [12.24, 6.14, 4.21], [2.21, 11.07, 11.19], [13.27, 9.85, 4.81], [2.52, 9.95, 2.6], [4.15, 11.82, 12.44], [2.39, 5.78, 0.24], [5.55, 6.77, 9.89], [2.37, 12.43, 9.15], [3.34, 4.27, 3.68], [1.2, 11.96, 3.37], [0.21, 6.19, 10.52], [0.68, 3.02, 9.08], [9.83, 2.24, 10.13], [11.64, 11.42, 5.88], [0.26, 4.81, 1.04], [7.81, 3.87, 8.88], [2.78, 0.71, 10.26], [3.68, 6.27, 2.32], [7.1, 6.12, 8.12], [10.98, 12.45, 0.46], [1.85, 4.33, 10.88], [1.84, 12.27, 5.79], [10.9, 4.16, 1.77], [12.99, 4.91, 8.67], [13.23, 7.62, 6.03]], "Ge": [[11.27, 9.74, 11.24], [7.54, 9.45, 4.19], [11.3, 4.23, 10.33], [8.64, 5.01, 12.48], [9.8, 8.3, 0.79], [9.36, 2.93, 3.41], [12.55, 1.77, 4.46], [4.85, 13.26, 3.83], [11.35, 10.24, 7.99], [7.49, 0.26, 8.76], [2.01, 7.67, 3.46], [13.51, 12.82, 6.72], [1.07, 3.62, 3.04], [8.4, 9.13, 8.76], [3.47, 3.58, 0.01], [7.62, 11.96, 1.58], [9.3, 5.81, 0.85], [13.42, 1.91, 10.97], [6.24, 5.58, 11.95], [5.46, 5.4, 6.51], [3.37, 5.61, 9.36], [6.63, 9.21, 12.99], [13.18, 8.68, 1.25], [8.46, 3.05, 6.65], [3.86, 9.19, 10.35], [4.81, 0.94, 5.83], [5.55, 11.0, 6.81], [7.29, 6.07, 3.93], [10.91, 2.7, 13.7]], "Se": [[3.48, 4.43, 7.29], [5.14, 7.35, 13.22], [1.79, 7.44, 9.12], [12.12, 0.67, 0.09], [1.28, 9.67, 0.54], [4.4, 2.82, 2.11], [11.93, 7.69, 13.47], [10.49, 8.08, 7.8], [2.37, 0.68, 6.04], [5.28, 13.19, 7.7], [12.31, 11.52, 12.58], [10.64, 0.8, 3.57], [7.1, 5.31, 1.73], [0.43, 1.35, 2.97], [1.68, 7.29, 5.78], [11.55, 0.57, 10.24], [9.91, 6.09, 10.75], [4.71, 0.03, 11.5], [8.46, 0.74, 6.5], [3.01, 13.1, 2.27], [10.3, 3.99, 5.59], [6.13, 10.09, 1.2], [6.0, 10.67, 11.18], [1.99, 1.7, 13.9], [12.7, 1.16, 6.77], [6.68, 3.88, 5.05], [8.74, 12.6, 13.48], [9.15, 7.38, 4.39], [5.16, 3.45, 12.3], [6.03, 2.31, 9.0], [4.15, 9.41, 7.83], [5.36, 7.19, 4.91], [13.52, 4.15, 4.93], [8.8, 8.62, 12.39], [13.42, 10.15, 9.25], [11.78, 9.74, 2.87], [8.95, 11.41, 3.42], [4.9, 10.93, 4.5], [9.81, 11.23, 9.52], [6.41, 13.92, 2.08], [7.89, 10.46, 6.62]]}}, "density": {"method": "The volume that VASP's r²SCAN+rVV10 gave after the learned potential's quench.", "known_error": "It was about 4% under the measured density in 32 chalcogenide glasses and films.", "g_per_cm3": 4.67}, "thermal_conductivity": {"method": "Calculated by the harmonic theory of Allen and Feldman, in r²SCAN+rVV10 without spin, by our plane-wave PAW DFT code. That relaxed the cell's atoms again at its volume, to 0.003 eV/Å, and found its force constants by perturbation theory, at 300 eV and Γ. They were interpolated to 4×4×4 wavevectors, with the long-ranged forces of the Born charges. A mode's diffusivity sums its couplings to the others by the heat flux, and we gave that sum's delta function a Gaussian's standard deviation of 0.44 meV, which is four spacings of the lower half of the modes. The modes have Bose–Einstein statistics, and the structure is frozen at every temperature. Anharmonicity, the long free paths of sound waves, any electrons' heat and a film's interfaces are left out.", "known_error": "It usually reads low, and it failed its check on changes. For about 35 chalcogenide glasses and films at room temperature, it gave a median of about 0.75 of the measured value, and 0.6 to 1.15 for eight in ten. Most bulk selenides read about 0.7, as did Ge₂Sb₂Te₅, the best-measured film, while one laboratory's films and two Te-rich glasses mostly read high. It followed the changes among bulk Ge–Ga–Se glasses, but among like tellurides it did worse than assuming none. Other temperatures are unchecked, and many such glasses soften or crystallise below 600 K.", "at_300_k_w_per_m_k": 0.175, "along_x_y_and_z_at_300_k_w_per_m_k": [0.186, 0.157, 0.181], "by_temperature_w_per_m_k": {"100 K": 0.156, "150 K": 0.167, "200 K": 0.171, "250 K": 0.173, "300 K": 0.175, "400 K": 0.176, "500 K": 0.177, "600 K": 0.177}}, "dielectric_response": {"method": "Perturbation theory in r²SCAN+rVV10 by our DFT code, on one shifted k-point, with the ions' part from the harmonic modes at Γ. One soft mode can dominate that part in a cell.", "known_error": "These weren't checked against measurements, and defect levels in a quenched cell's gap can inflate them. In 99 chalcogenide cells the electronic constant was a median 6% above that of a method in VASP, and the static one 9%. In this cell, the program warned that the k-points may be too few for this response.", "electronic_dielectric_constant": 10.2, "static_dielectric_constant": 14.3, "mean_born_charges_e": {"As": 0.15, "Ge": 2.06, "Se": -1.56}}, "notes_on_the_results": {"remarks": ["One melt gave no relaxation. The relaxation stalled."]}, "run_times": ["r²SCAN+rVV10 relaxation, perturbation theory with a field and Allen–Feldman sums in our DFT code (100 atoms): 938 s on 16 vCPUs (AMD EPYC)."]}